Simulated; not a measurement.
{"series": "Na on Li's site in different crystals", "what_changes": "the host, in order of its band gap", "about": "These values are gathered from the members' own records, and the series may have further members that aren't given here. A pair of members is compared in the methods that have both. The methods disagree on it if two put it in opposite orders, each by more than any stated margin, and it's otherwise too close to tell if one is within that margin. Signs are counted likewise. A percentage is null where the mean size is within the margin. Agreement between methods doesn't show that they're right.", "quantities": [{"quantity": "formation energy from the elements at 0 K, with the Fermi level in mid-gap, in eV", "methods_and_checks": ["The guest comes from its element at 0 K, and any atom that it replaces returns to its own, so no compound limits their chemical potentials. The Fermi level is in the middle of HSE06's gap, and each method has its own lowest charge there. The elements have r²SCAN's structures and magnetic orders in each method, but for weak moments and moves worth under 0.05 eV, and any change that r²SCAN found in a larger supercell is added in each. Unless it's noted otherwise, the r²SCAN and rev-vdW-DF2 values are VASP's, shifted by our DFT code's difference from it on single points in r²SCAN. The HSE06 value comes from the same code and supercells as its levels, with no dispersion forces. The rev-vdW-DF2 value comes from single points in VASP on r²SCAN's structures and spins, at each charge within 0.5 eV of the lowest in r²SCAN. HSE06's and rev-vdW-DF2's formation energies haven't been checked against measurements."], "members": [{"member": "LiNbO3 (R3c)", "r²SCAN": 0.72, "HSE06": 0.78, "rev-vdW-DF2": 0.88}, {"member": "LiTaO3 (R3c)", "r²SCAN": 0.73, "HSE06": 0.82, "rev-vdW-DF2": 0.91}], "agreement": {"margin": 0.1, "all methods": {"on_each_member's_sign": {"agree": 2, "disagree": 0}, "on_each_pair's_order": {"agree": 0, "disagree": 0, "too_close_to_tell": 1}}, "HSE06 against r²SCAN": {"on_each_member's_sign": {"agree": 2, "disagree": 0}, "on_each_pair's_order": {"agree": 0, "disagree": 0, "too_close_to_tell": 1}, "mean_difference": 0.075, "mean_absolute_difference_as_percent_of_the_mean_size": 10.3, "mean_absolute_difference_in_changes_between_members_as_percent_of_their_mean_size": null}, "rev-vdW-DF2 against r²SCAN": {"on_each_member's_sign": {"agree": 2, "disagree": 0}, "on_each_pair's_order": {"agree": 0, "disagree": 0, "too_close_to_tell": 1}, "mean_difference": 0.17, "mean_absolute_difference_as_percent_of_the_mean_size": 23.4, "mean_absolute_difference_in_changes_between_members_as_percent_of_their_mean_size": null}}}]}